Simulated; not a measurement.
{"formula": "LaYSb", "space_group": "I4/mmm", "property": "orbital make-up of the electronic states", "method": {"name": "r²SCAN+rVV10, with Löwdin's projections of the states", "program": "our DFT code", "known_error": "In our tests on 61 crystals, our DFT code and VASP agreed within 0.05 eV on a centre and 1 point on a share nine times in ten, but another choice of orbitals often changes a share by 10 to 60% of itself, and typically moves a centre by 0.1 eV, or by 0.3 for an early metal's d and 0.7 for a metal's p."}, "notes": ["Our DFT code projects the states on free atoms' orbitals, made orthogonal by Löwdin's method, and our own script averages over energy, so counts and shares are approximate.", "A shell's centre is the mean energy of the middle 80% of its filled states, over all its element's atoms, and its marks are the means around their 10% and 90% points. Its count includes its share of the bonds, so a formally empty shell has one too.", "Energies are from the Fermi level, and states are counted down to −12 eV, or −17 for La 5d, Y 4d, Sb 5s and Sb 5p. A shell may have gaps between its marks, so its centre is a mean and needn't be a level. Weight in a distant band can pull a mark far out, and the centre too.", "Densities of states are of both spins, and are converged to about 5%, except beside narrow peaks and in dips. Those at the Fermi level are averaged over about 0.1 eV, so beside a steep edge they take in its tail.", "The rest of the states lies in shells that aren't named, such as most elements' outer s, or in no orbital, as between the atoms. Most metals' empty p shells aren't projected on, so their neighbours' counts and shares take in part of that weight.", "The d shells of La and Y are wide enough to take in part of the neighbours' states, so their weight in the filled states and at the Fermi level can be too high.", "The f shell of La is empty in the free atom, so its count is mixed in from other states, and its weight in the filled states and at the Fermi level depends much on the projection.", "These states are calculated without spin–orbit coupling, which would split Sb 5p."], "caution": "The crystal's structure or ground state is in some doubt; see the notes after the results.", "values": {"filled_shells": {"La 5d": {"electrons_per_atom": 2.5, "centre_eV": -1.63, "lower_mark_eV": -5.5, "upper_mark_eV": -0.2}, "La 4f": {"electrons_per_atom": 0.2, "centre_eV": -1.14, "lower_mark_eV": -3.1, "upper_mark_eV": -0.2}, "Y 4d": {"electrons_per_atom": 2.0, "centre_eV": -1.95, "lower_mark_eV": null, "upper_mark_eV": -0.2}, "Sb 5s": {"electrons_per_atom": 1.5, "centre_eV": -9.65, "lower_mark_eV": -10.0, "upper_mark_eV": -9.2}, "Sb 5p": {"electrons_per_atom": 3.7, "centre_eV": -2.91, "lower_mark_eV": -4.1, "upper_mark_eV": -2.0}}, "states_at_the_fermi_level_per_eV_per_atom": 0.76, "mean_states_per_eV_per_atom_in_ranges_from_the_fermi_level": {"−1.5 to 0 eV": 0.58, "−0.3 to 0 eV": 0.85, "0 to 0.3 eV": 0.84, "0 to 1.5 eV": 0.85}, "shares_at_the_fermi_level_percent": {"La 5d": 43, "Y 4d": 41, "La 4f": 5, "Sb 5p": 2, "the rest": 9}, "states_at_the_fermi_level_per_eV_per_atom_of_its_element": {"La 5d": 0.97, "La 4f": 0.12, "Y 4d": 0.94, "Sb 5s": 0.004, "Sb 5p": 0.052}}, "structure": {"cell": {"a": 4.452, "c": 17.725}, "sites": [["La", "4c", 0, 0.5, 0], ["Y", "4e", 0, 0, 0.1806], ["Sb", "4e", 0, 0, 0.355]], "relaxed_in": "r²SCAN+rVV10", "starting_structure": "a calculated one from the Alexandria database"}, "ground_state": {"method": "r²SCAN+rVV10", "program": "our DFT code", "energy_above_hull_meV_per_atom": 23, "magnetic_order": "ferromagnetic", "kind_of_order_is_decided_in_this_method": false}, "notes_on_the_results": {"notes": ["Part of Y 4d lies far down, among the s bands, which pull its lower mark down to −6.4 eV, so that isn't given as a value.", "Within 1.5 eV of the Fermi level the density of states, per eV and atom and averaged over about 0.1 eV, is highest (1.28) at +1.45 eV. Within 1.5 eV of the Fermi level it is lowest (0.27) at −1.30 eV.", "The remaining notes are on the crystal's structure and ground state.", "Another structure of this formula, one built by analogy with a form of LaScSb, in space group I4/mmm too but with its atoms arranged differently, lies 21 meV per atom below the crystal.", "The magnetic order is undecided, since the lowest states are too close to rank with confidence. DFT often gives a metal weak moments that the real one lacks, so this one's may not be real."]}, "run_times": {"this_property": ["Our DFT code, r²SCAN+rVV10 single point with density of states (6 atoms, 8×8×8 k-mesh, 15×15×15 k-mesh for the density of states, spin-polarised): 33 s on 16 vCPUs (AMD EPYC)."]}}